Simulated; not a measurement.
{"formula": "Na2CuInF7", "space_group": "Pnma", "property": "band gap", "method": {"name": "HSE06, without phonons or spin–orbit coupling", "program": "dft", "known_error": "In our tests on 44 magnetic insulators of 3d metals, HSE06 missed the measured gap, mostly an edge of absorption, by 0.7 eV on average, and was usually too wide."}, "notes": ["Excitations within a partly filled d shell can absorb light far below this gap.", "HSE06 with spin–orbit coupling isn't set up here for magnets.", "Spin–orbit coupling, which is left out, may change this gap.", "Coordinates of k are in the reciprocal axes of the conventional cell.", "The remaining notes are on the crystal's structure and ground state.", "r²SCAN can choose the wrong magnetic order, or give one to a crystal that really has none."], "caution": "The crystal's structure or ground state is in some doubt; see the notes after the results.", "structure": {"cell": {"a": 10.341, "b": 7.21, "c": 7.636}, "sites": [["Na", "4a", 0, 0, 0], ["Na", "4c", 0.2377, 0.25, 0.2822], ["Cu", "4b", 0, 0, 0.5], ["In", "4c", 0.2237, 0.25, 0.7585], ["F", "4c", 0.0697, 0.25, 0.5092], ["F", "4c", 0.1413, 0.25, 0.0102], ["F", "4c", 0.3424, 0.25, 0.5421], ["F", "8d", 0.1236, -0.0029, 0.7386], ["F", "8d", 0.1372, 0.5494, 0.3452]], "relaxed_in": "r²SCAN", "starting_structure": "a calculated one from the Materials Project"}, "values": {"band_gap_eV": 4.74, "gap_type": "indirect", "valence_top_at": "Γ", "conduction_bottom_at": "zone-boundary point k = (0, 0.5, 0)", "least_direct_gap_eV": 4.8, "least_direct_gap_at": "Γ", "band_gap_with_spin_orbit_eV": null, "sizes_of_the_largest_moments_within_atomic_spheres_μB": {"Cu": 0.83}}, "ground_state": {"method": "r²SCAN", "program": "dft", "energy_above_hull_meV_per_atom": 2, "band_gap_eV": 1.36, "magnetic_order": "antiferromagnetic"}, "notes_on_the_results": {"notes": ["The remaining notes are on the crystal's structure and ground state.", "The crystal's relaxation moved far from the starting structure."]}, "run_times": {"this_property": ["HSE06 single point with band energies (44 atoms, 18 k-points, bands at 6 k-points, spin-polarised): 81 s on 32 vCPUs (AMD EPYC)."]}}